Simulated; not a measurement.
{"formula": "K3BrF2", "space_group": "Immm", "property": "Bader charges", "method": {"name": "r²SCAN+rVV10, with Bader's analysis of the density", "program": "our DFT code", "known_error": "In our tests on over 100 crystals, our DFT code's and VASP's mean charges of an element differed by 0.01 e in the median, and by about 0.3 e at most, in perchlorates, where our DFT code's match a calculation with all the electrons."}, "notes": ["A Bader charge is not an oxidation state: in a salt it's usually smaller, and in an alloy it also counts how the atoms share the space.", "Our own script averages the atoms' charges, and gives any maximum of the density on a bond between two like atoms of a non-metal or metalloid to those atoms.", "The remaining notes are on the crystal's structure and ground state.", "The gap of a halide in r²SCAN+rVV10 is typically 25 to 35% too narrow, by our tests."], "structure": {"cell": {"a": 4.262, "b": 5.201, "c": 13.304}, "sites": [["K", "2a", 0, 0, 0], ["K", "4j", 0.5, 0, 0.2976], ["Br", "2c", 0.5, 0.5, 0], ["F", "4i", 0, 0, 0.1902]], "relaxed_in": "r²SCAN+rVV10", "starting_structure": "a calculated one from the Alexandria database"}, "values": {"mean_charges_e": {"K": 0.86, "Br": -0.83, "F": -0.87}, "mean_basin_volumes_Å3": {"K": 20.6, "Br": 46.1, "F": 19.1}}, "ground_state": {"method": "r²SCAN+rVV10", "program": "our DFT code", "energy_above_hull_meV_per_atom": 27, "magnetic_order": "none"}, "run_times": {"this_property": ["Our DFT code, r²SCAN+rVV10 single point with Bader charges (6 atoms, 240 k-points): 15 s on 4 vCPUs (Intel Xeon)."]}}